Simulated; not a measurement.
{"formula": "La2Co2Ga", "space_group": "P4/mbm", "property": "magnetocrystalline anisotropy and orbital moments", "method": {"name": "r²SCAN with spin–orbit coupling, in the projected form, by second variation, summed by tetrahedra, without the spins' canting", "program": "dft", "known_error": "On 20 ferromagnetic metals in our tests, given their measured structures and orders, it had the measured easy direction for 16 and the anisotropy constant within a factor of two for 10, but another order can reverse its sign. r²SCAN has no unique form for spins that can tilt. On 60 random magnets with small cells, in the DFT code but with smearing, older PAW data and coarser k-meshes, the spin–orbit part in its multicollinear form, which we trust less, differed from the projected form's by a median of 21%, and had the other sign for 6."}, "notes": ["The anisotropy is for 0 K, and includes the dipolar energy. We haven't tested the orbital moments against measurements.", "The remaining notes are on the crystal's structure and ground state.", "r²SCAN puts the magnetic metals Cr, Fe and Co too low in energy beside many of their compounds, so one that has been made can seem unstable, most of all where that element is among its competing phases.", "r²SCAN can give a metal moments that are too large, or that the real one lacks, and can choose the wrong order."], "caution": "The crystal's structure or ground state is in some doubt; see the notes after the results.", "values": {"anisotropy_constant_MJ_per_m3": 0.3, "anisotropy_energy_meV_per_magnetic_atom": 0.1, "easy_axis": "c", "direction_is_clear_of_the_k_point_error": true, "orbital_moments_μB": {"spins along c": {"La": -0.003, "Co": 0.077}, "spins along a": {"La": -0.004, "Co": 0.081}}}, "structure": {"cell": {"a": 7.116, "c": 4.231}, "sites": [["La", "4g", 0.1835, 0.6835, 0], ["Co", "4h", 0.3902, 0.8902, 0.5], ["Ga", "2b", 0, 0, 0.5]], "relaxed_in": "r²SCAN", "starting_structure": "a calculated one from the Alexandria database"}, "ground_state": {"method": "r²SCAN", "program": "dft", "energy_above_hull_meV_per_atom": 187, "magnetic_order": "antiferromagnetic"}, "notes_on_the_results": {"notes": ["In the calculated order, spins are parallel out to 2.21 Å, and opposed in all of the Co–Co pairs at 4.08 Å and in none at 4.23 Å. The real crystal's pattern can be another.", "Spin–orbit coupling is added to the collinear state by second variation. In r²SCAN the spin moments within atomic spheres are La ±0.06, Co ±1.46 μB.", "The easy axis is c. Spins at right angles to it, along a, cost 0.100 meV per magnetic atom more, so K = 0.299 MJ/m³, to within about 0.030 from the k-points and how they are summed.", "In meV per magnetic atom, the energy along a less that along c is made of +0.107 from spin–orbit coupling in second variation with smearing, −0.003 from removing the smearing and −0.005 from the dipolar fields between the atoms (without a sample's shape). Half the change in each element's spin–orbit energy is La +0.089, Co −0.002, Ga +0.027. That splits what two elements cause together equally between them, and would add up to the first part if second order were exact.", "Orbital moments are means over a site's atoms, projected on orthogonalised (Löwdin) atomic orbitals, in second variation, and positive where parallel to the atom's spin.", "The dipolar part is summed over the spin density of the run without spin–orbit coupling. It leaves out each atom's field on itself, taking an atom to be all the points that lie nearest to it. With touching spheres as the atoms, it would be −0.009 meV per magnetic atom, in place of −0.005.", "In its projected form, r²SCAN sees the spin density only along the direction that is being tested, so a tilt of the spins away from that direction has no exchange field. Symmetry lets the spins cant when they lie along some of these directions. The projected form leaves out the energy of that canting, which can exceed the whole anisotropy, and reverse its sign.", "The finest k-mesh has 2,000 points. The directions' energies are summed on it by tetrahedra, which have no smearing but converge more slowly with the k-mesh. The density, the spin and orbital moments and the elements' shares have a Gaussian smearing of 0.1 eV. The PAW data and the cutoff, of 561 eV, are the defaults of the DFT code.", "The remaining notes are on the crystal's structure and ground state.", "Another structure of this formula, one from Alexandria in space group C2/c, lies 70 meV per atom below the crystal."]}, "run_times": {"this_property": ["r²SCAN single point (10 atoms, 250 k-points, spin-polarised): 2.4 min on 4 vCPUs (Intel Xeon).", "NumPy and SciPy, dipolar sum over the spin density: 15 s on 4 vCPUs (Intel Xeon).", "r²SCAN single point with force-theorem magnetic anisotropy, continued from the converged state (10 atoms, 250 k-points, 2,000-point k-mesh for the non-self-consistent bands, spin-polarised): 20 min on 4 vCPUs (Intel Xeon).", "Together these used 89 vCPU-minutes."]}}